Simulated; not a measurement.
{"formula": "Na2Ca2(CO3)3", "space_group": "Amm2", "property": "electric field gradients and quadrupole couplings", "method": {"name": "r²SCAN", "program": "dft", "known_error": "In our tests on 74 crystals, 83 quadrupole couplings of various elements lay typically 10% from the measured ones, and within 25% four times in five, though small ones can be far off."}, "notes": ["The gradients are for atoms at rest. Vzz is the tensor's principal value of largest size. A coupling is the size of eQVzz/h, for the isotope's tabulated quadrupole moment Q (Stone, IAEA, INDC(NDS)-0833, 2021). A site's number counts its element's sites in the structure's order.", "The remaining notes are on the crystal's structure and ground state.", "The gap in r²SCAN is typically 20 to 30% too narrow, by our tests."], "caution": "Some of these results are doubtful; see the notes after them.", "structure": {"cell": {"a": 4.945, "b": 11.005, "c": 7.072}, "sites": [["Na", "2a", 0, 0, 0], ["Na", "2b", 0.5, 0, 0.3114], ["Ca", "4d", 0, 0.2162, 0.3846], ["C", "2a", 0, 0, 0.6123], ["C", "4e", 0.5, 0.2051, 0.0576], ["O", "2a", 0, 0, 0.4273], ["O", "4d", 0, 0.1018, 0.6992], ["O", "4e", 0.5, 0.1957, 0.4636], ["O", "8f", 0.2735, 0.1547, 0.1023]], "relaxed_in": "r²SCAN", "starting_structure": "a measured one from the Crystallography Open Database"}, "values": {"sites": {"Na1": {"Vzz_1e21_V_per_m2": -0.88, "asymmetry": 0.53, "Vzz_axis": "along b", "isotope": "23Na", "quadrupole_coupling_size_MHz": 2.22, "highest_NQR_line_MHz": 1.16}, "Na2": {"Vzz_1e21_V_per_m2": -0.78, "asymmetry": 0.17, "Vzz_axis": "along b", "isotope": "23Na", "quadrupole_coupling_size_MHz": 1.95, "highest_NQR_line_MHz": 0.979}, "Ca": {"Vzz_1e21_V_per_m2": -0.79, "asymmetry": 0.92, "isotope": "43Ca", "quadrupole_coupling_size_MHz": 0.778, "highest_NQR_line_MHz": 0.152}, "C1": {"Vzz_1e21_V_per_m2": 2.84, "asymmetry": 0.13}, "C2": {"Vzz_1e21_V_per_m2": 3.08, "asymmetry": 0.09}, "O1": {"Vzz_1e21_V_per_m2": 12.1, "asymmetry": 0.76, "isotope": "17O", "quadrupole_coupling_size_MHz": 7.47, "highest_NQR_line_MHz": 2.06}, "O2": {"Vzz_1e21_V_per_m2": 12.0, "asymmetry": 0.83, "isotope": "17O", "quadrupole_coupling_size_MHz": 7.44, "highest_NQR_line_MHz": 2.02}, "O3": {"Vzz_1e21_V_per_m2": 11.2, "asymmetry": 0.92, "isotope": "17O", "quadrupole_coupling_size_MHz": 6.93, "highest_NQR_line_MHz": 1.86}, "O4": {"Vzz_1e21_V_per_m2": 12.0, "asymmetry": 0.84, "isotope": "17O", "quadrupole_coupling_size_MHz": 7.41, "highest_NQR_line_MHz": 2.01}}}, "ground_state": {"method": "r²SCAN", "program": "dft", "energy_above_hull_meV_per_atom": 0, "magnetic_order": "none"}, "notes_on_the_results": {"notes": ["Where the asymmetry is near 1, Vzz's sign and axis say little."]}, "run_times": {"this_property": ["r²SCAN single point with electric field gradients (16 atoms, 192 k-points): 17 s on 4 vCPUs (AMD EPYC)."]}}